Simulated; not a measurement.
{"formula": "Rh2CrGa", "space_group": "I4/mmm", "property": "electric field gradients and quadrupole couplings", "method": {"name": "r²SCAN", "program": "dft", "known_error": "In our tests on 74 crystals, none a known magnet or with a U, 83 quadrupole couplings lay typically 10% from the measured ones, but small ones can be far off, and in four salts with nearly degenerate d orbitals Fe's Mössbauer splittings were mostly 1.6 to 3 times too large."}, "notes": ["The gradients are for atoms at rest. Vzz is the tensor's principal value of largest size. A coupling is the size of eQVzz/h, for the isotope's tabulated quadrupole moment Q (Stone, IAEA, INDC(NDS)-0833, 2021).", "The gradients are those of the magnetic state, whose order, uneven filling of the orbitals or slight distortion can give a site a gradient or an asymmetry that the structure's symmetry forbids. Where it makes a site's atoms differ, the largest is given. An NQR line leaves out the hyperfine field of that order, which would split it.", "The remaining notes are on the crystal's structure and ground state.", "r²SCAN can give a metal moments that are too large, or that the real one lacks, and can choose the wrong order."], "caution": "Some of these results are doubtful; see the notes after them.", "values": {"sites": {"Rh": {"Vzz_1e21_V_per_m2": 3.44, "asymmetry": 0.04}, "Cr": {"Vzz_1e21_V_per_m2": -0.61, "asymmetry": 0.59, "isotope": "53Cr", "quadrupole_coupling_size_MHz": 2.2, "highest_NQR_line_MHz": 1.16}, "Ga": {"Vzz_1e21_V_per_m2": -0.66, "asymmetry": 0.08, "Vzz_axis": "at 35° to its shortest bond (to Rh)", "isotope": "69Ga", "quadrupole_coupling_size_MHz": 2.72, "highest_NQR_line_MHz": 1.36}}}, "structure": {"cell": {"a": 4.076, "c": 6.538}, "sites": [["Rh", "4d", 0, 0.5, 0.25], ["Cr", "2a", 0, 0, 0], ["Ga", "2b", 0, 0, 0.5]], "relaxed_in": "r²SCAN", "starting_structure": "a calculated one from the Open Quantum Materials Database"}, "ground_state": {"method": "r²SCAN", "program": "dft", "energy_above_hull_meV_per_atom": 0, "magnetic_order": "antiferromagnetic"}, "notes_on_the_results": {"notes": ["By Löwdin's projections, Ga's p orbital along the axis of Vzz holds 0.82 electrons, and the two across it 0.80 each on average. These counts move charge from anions to cations, so they compare only between sites with like neighbours, and to about 0.03 electron. In our tests an imbalance of under 0.2 electron followed the gradient poorly.", "At Rh and Cr, a coarser mesh of k-points may change the gradient by up to a quarter, or by 0.04 × 10²¹ V/m² where it is small."]}, "run_times": {"this_property": ["r²SCAN single point with electric field gradients, 2 runs (8 atoms, spin-polarised): 40 s (1,728 k-points) and 91 s (4,000 k-points) on 16 vCPUs (AMD EPYC).", "r²SCAN single point (8 atoms, 2,304 k-points, spin-polarised): 83 s on 16 vCPUs (AMD EPYC).", "Together these used 57 vCPU-minutes."]}}